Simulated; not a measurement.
{"step": "SiI2OCH3* → SiIOCH3* + I*", "face": "NbSi₂(10-12)", "about": "Part of a network of reactions for the thermal atomic layer deposition of NbSi2 on itself. The slab was cut from the crystal at rev-vdW-DF2's lattice (a = 4.810, c = 6.607 Å), and is 7.6 Å thick, with its lowest 52% of atoms held and Si outermost. In rev-vdW-DF2 it had the lowest surface energy, by only 1 to 3%, of 24 endings of 6 low-index faces that aren't polar, each in its smallest cell, at chemical potentials midway between those of the film's equilibria with its two neighbouring solids. In rev-vdW-DF2's tests of this slab with Cl, CO and an adatom, a finer k-mesh than the energies' moved an energy of adsorption by up to 0.006 eV (0.5%), a wider cell (where the site was the same) by 0.01 eV (1.0%), and more held layers by 0.03 eV (2.5%), where the percentages are of those energies' mean size.", "method": "Plane-wave PAW DFT in our DFT code. rev-vdW-DF2 made the structures and vibrations, from starts that learned potentials proposed, and r²SCAN+rVV10, optB88-vdW and RPBE are single points on those structures. optB88-vdW is close kin to rev-vdW-DF2, so their agreement shows little, and RPBE has no dispersion, so it binds large fragments too weakly. A star marks what is adsorbed. Each fragment is alone in its cell on a clean face, where a film that grows is crowded and rough. Energies are electronic, with no zero-point energy unless they say so. The slab is Nb27Si60, with its lowest 45 atoms held, in a cell of 1.53 nm² by 25 Å, with a dipole correction. Its k-mesh is 2×2 shifted for structures and 3×3 shifted for energies, which are extrapolated from a Gaussian smearing of 0.2 eV. Each energy had a search for lower electronic states. rev-vdW-DF2's also tested for a magnet, and the other methods have spin only where it found one. Wavenumbers are with the slab held still, so by the reduced mass the stretch of a bond to one of its atoms is too low, by up to about half where that atom is much the lighter. Reactants and products are each at their lowest found, and apart, from runs that aren't among those timed here. Atoms count as bonded within 1.22 times the sum of their covalent radii plus 0.1 Å, and hollows of different stacking aren't told apart.", "search": "The learned potential PET-MAD began 18 scans and 40 guesses with the bonds half made, and refined the lowest, which it also tried at 24 other places. Another learned potential climbed from 32 copies of the lowest tops. DFT tried 4 of the lowest paths, and a lower one may exist. Moves between sites and conformers are taken to be faster than the step. One calculator jumped between all these structures, which is the likely cause of any warning on its trajectory's energy.", "known_errors": ["Against 15 barriers of small molecules on Ru, Rh, Ir and NiAl, derived from measurements (three are those of functionals that match molecular beams, one of them RPBE), the mean absolute error was 0.41 eV (46% of the mean size) in rev-vdW-DF2, 0.50 (55%) in r²SCAN+rVV10, 0.35 (39%) in optB88-vdW and 0.16 (18%) in RPBE. On average rev-vdW-DF2 put the 7 from the gas 0.56 eV (77%) too low, the 5 splittings on the surface 0.29 eV (31%) too low and the 3 recombinations 0.28 eV (22%) too high. In rev-vdW-DF2, 29 differences between them of over 0.2 eV (0.87 on average) were 58% off, and 86% had the right sign. So rev-vdW-DF2 missed our pass mark (0.2 eV and 25%, with differences under 50% off and 85% right in sign). RPBE met it. Trends between faces are barely tested. No measured case had a halogen, a precursor or a large ligand, or was on Mo or a silicide.", "A random 162 steps were searched again on PET-MAD alone, about three times as hard and from another seed. In rev-vdW-DF2 its top was over 0.1 eV lower (about 14% of a typical barrier) in 24, and that much higher in 11. Only 10 of the lower ones were converged saddles that lead to the products, and those were at most 0.5 eV lower.", "As a test of the program alone, VASP made r²SCAN+rVV10 single points on the same structures for 1099 steps of smaller fragments without spin. Its barriers differed from our DFT code's by a mean 0.004 eV (0.6% of their mean size), and by at most 0.03."], "outcome": "The top is a saddle that was converged on DFT's forces, with a negative curvature along its mode. DFT relaxations from its two sides gave the structures before and after it. Those could stop at 0.05 eV/Å, so either may be a shelf and no true minimum.", "top_above_the_reactants_eV": {"rev-vdW-DF2": 0.09, "r²SCAN+rVV10": 0.1, "optB88-vdW": 0.13, "RPBE": 0.18, "range": "0.09 eV, 72% of their mean size (0.04 eV without RPBE)"}, "reaction_energy_eV": {"rev-vdW-DF2": -0.41, "r²SCAN+rVV10": -0.47, "optB88-vdW": -0.38, "RPBE": -0.24, "range": "0.23 eV, 61% of their mean size (0.09 eV without RPBE)", "signs": "agree"}, "rates": {"about": "By transition-state theory, at kT/h over the highest in free energy of the top and the two sides, with no tunnelling, diffusion or count of equivalent paths. Where two fragments meet, a constant is per site, and is to be multiplied by both coverages. The adsorbate's atoms vibrate harmonically on a rigid slab, with imaginary modes and those under 50 cm⁻¹ raised to that, which understates the entropy of what is loosely bound.", "°C": [200, 300, 400], "forward": {"rev-vdW-DF2_zero_point_change_to_the_top_eV": -0.01, "rev-vdW-DF2_prefactor_over_the_top_at_300_°C_per_s": "2.0e+12", "log10_rate_constant_per_s": {"rev-vdW-DF2": [11.4, 11.6, 11.7], "r²SCAN+rVV10": [11.4, 11.5, 11.7], "optB88-vdW": [11.1, 11.3, 11.5], "RPBE": [10.5, 10.8, 11.1], "range": [0.9, 0.8, 0.6], "range_without_RPBE": [0.3, 0.3, 0.2]}}, "backward": {"rev-vdW-DF2_zero_point_change_to_the_top_eV": -0.01, "rev-vdW-DF2_prefactor_over_the_top_at_300_°C_per_s": "4.5e+12", "log10_rate_constant_per_s": {"rev-vdW-DF2": [7.3, 8.3, 8.9], "r²SCAN+rVV10": [6.7, 7.7, 8.5], "optB88-vdW": [7.3, 8.3, 8.9], "RPBE": [8.3, 9.1, 9.6], "range": [1.6, 1.4, 1.1], "range_without_RPBE": [0.6, 0.6, 0.4]}}}, "in_rev-vdW-DF2": {"apart": {"SiI2OCH3*": "O to 1 Si; Si to 1 Nb and 1 Si; I to 1 Nb", "SiIOCH3*": "O to 1 Nb; Si to 2 Nb and 2 Si", "I*": "I to 1 Nb and 1 Si"}, "along_the_path": {"before": {"eV_against_the_top_on_the_structures_mesh": -0.03, "parting_Si6–I8_Å": 2.66, "bonded": "O to 1 Si; Si to 1 Nb and 1 Si; I to 1 Nb"}, "top": {"eV_against_the_top_on_the_structures_mesh": 0.0, "parting_Si6–I8_Å": 2.9, "bonded": "O to 1 Si; Si to 1 Nb and 1 Si; I to 1 Nb and 1 Si"}, "after": {"eV_against_the_top_on_the_structures_mesh": -0.46, "parting_Si6–I8_Å": 4.71, "bonded": "O to 1 Si; Si to 2 Nb and 1 Si; I to 1 Nb and 1 Si"}}, "at_the_top": {"bonds_to_the_slab_Å": {"O5–Si(s)": [1.92], "Si6–Nb(s)": [2.52], "Si6–Si(s)": [2.7], "I8–Si(s)": [2.88], "I8–Nb(s)": [2.99]}, "own_bonds_Å": {"C1–H2": 1.1, "C1–H3": 1.1, "C1–H4": 1.1, "C1–O5": 1.45, "O5–Si6": 1.79, "Si6–I7": 2.49, "Si6–I8": 2.9}, "bader_charge_e": -0.68, "bader_charges_e": {"C1": 0.42, "H2": 0.04, "H3": 0.05, "H4": 0.05, "O5": -1.43, "Si6": 1.0, "I7": -0.45, "I8": -0.36}, "work_function_eV": {"clean": 4.98, "with_it": 4.47}, "d_band_centre_of_the_bonded_atoms_when_clean_eV": 0.62, "largest_move_of_a_slab_atom_Å": 0.19, "wavenumbers_cm-1": "13i 25 33 58 75 89 99 113 137 150 183 220 345 431 472 948 1125 1145 1401 1427 1431 2947 3033 3049", "structure_Å": "C1 0.00 0.00 2.52; H2 0.13 -1.09 2.51; H3 -1.05 0.26 2.34; H4 0.35 0.43 3.46; O5 0.78 0.58 1.44; Si6 2.49 1.11 1.29; I7 2.86 2.31 3.44; I8 3.39 -1.53 2.09; Si(s) 0.60 0.24 -0.44; Nb(s) 3.05 1.35 -1.15; Nb(s) 4.46 -1.56 -0.70; Si(s) 2.08 -2.81 -0.13"}}, "doubts": ["Some of these results are doubtful; see the notes after them."], "notes_on_the_results": {"doubts": ["SiIOCH3* moves an atom of the slab by 1.08 Å, so it doesn't simply lie on the face as that was cut."]}, "run_times": ["a search for a fragment's poses with the learned potential PET-MAD (95 atoms): 667 s on 16 vCPUs (AMD EPYC).", "a search for a step's saddles with the learned potential PET-MAD (95 atoms): 763 s on 16 vCPUs (Intel Xeon).", "rev-vdW-DF2 search for a saddle and its ends in our DFT code, with the learned potential PET-MAD choosing the steps, 2 runs (95 atoms): 1,238 to 1,643 s each on 16 vCPUs (Intel Xeon).", "rev-vdW-DF2 relaxation of a slab in our DFT code (87 atoms): 33 s on 16 vCPUs (AMD EPYC).", "rev-vdW-DF2 single point on a slab in our DFT code, with a search for lower electronic states, 3 runs (87 to 95 atoms): 16 to 522 s each on 16 vCPUs (AMD EPYC, Intel Xeon).", "r²SCAN+rVV10 single point on a slab in our DFT code, with a search for lower electronic states, 2 runs (87 to 95 atoms): 89 to 534 s each on 16 vCPUs (AMD EPYC, Intel Xeon).", "optB88-vdW single point on a slab in our DFT code, with a search for lower electronic states, 2 runs (87 to 95 atoms): 48 to 90 s each on 16 vCPUs (AMD EPYC, Intel Xeon).", "RPBE single point on a slab in our DFT code, with a search for lower electronic states, 2 runs (87 to 95 atoms): 24 to 42 s each on 16 vCPUs (AMD EPYC).", "searches for saddles and their ends with a learned potential, and not DFT (95 atoms): 30 s on one shared H100.", "rev-vdW-DF2 force constants of an adsorbate by finite differences in our DFT code, 2 runs (95 atoms): 420 to 805 s each on 16 vCPUs (Intel Xeon)."]}